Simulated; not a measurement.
{"title": "SOCl₂ breaking its S–Cl bond, on bare rutile GeO₂(110)", "sort": "an etchant's dissociation", "process": "chemical etching, by neutral molecules or atoms in a vacuum, with no ions, light or solvent", "equation": "the surface + SOCl₂(g) → Cl (on 1 Ge) + SOCl (on 1 Ge and 1 O)", "notation": "A star marks an atom that is bound to the rest of the solid, a dot a dangling bond, and (g) one molecule or atom in the gas.", "surface": "bare rutile GeO₂(110).", "molecules": ["SOCl₂, thionyl chloride"], "series": [{"series": "A molecule breaks one of its bonds on a bare surface (the surface: bare rutile GeO₂(110))", "what_changes": "the etchant", "here": "SOCl₂"}, {"series": "A molecule breaks one of its bonds on a bare surface (the etchant: SOCl₂)", "what_changes": "the surface and its site", "here": "bare rutile GeO₂(110)"}], "method": {"slab": "The slab was cut from the bulk crystal, with 4 trilayers, of which the lowest 2 are held. Its back is bare and relaxed. For this record DFT relaxed all but the 72 held atoms of the slab's 144 (Ge₄₈O₉₆), in a periodic cell of 10.62 by 10.62 Å at 72° (1.07 nm²) that is 27.5 Å high. The cell's sides and the held atoms' places were set beforehand, with our DFT code, another plane-wave PAW code.", "dft": "Plane-wave PAW DFT in VASP 6.6.1, with a cutoff of 500 eV, the Γ point alone, Gaussian smearing of 0.01 eV and a dipole correction. Each gas is one molecule in a box, at the same cutoff. The PAW datasets are VASP's Cl_h, Ge_d, O_GW_new and S_h, whose projectors are applied in real space on slabs. Structures were converged on r²SCAN+rVV10's own forces, to 0.03 eV/Å unless a doubt says otherwise, by our optimiser, in which a learned potential only chooses the next point. Each energy is then a single point from a fresh start, with its total moment held at a whole number. Where a closed shell on a slab had orbitals that polarise easily, or a narrow gap, a start with opposed moments was tried too, and a triplet if that won, if the gap was narrow or, in r²SCAN+rVV10, if one atom had filled and empty levels close together. A molecule with a small gap was tried at other total moments. Other methods began from r²SCAN+rVV10's moments, and on a slab kept an open shell's total. The lowest state is given, and that search can miss a lower one. The values in HSE06-D3(BJ), rev-vdW-DF2 and RPBE are such single points on r²SCAN+rVV10's structures, and not those methods' own minima or saddles. RPBE has no dispersion term, so can put a state that dispersion binds, as it does a large adsorbed molecule, far too high. Short launches in RPBE start each run, seed its spins, and print the charges of r²SCAN+rVV10's orbitals, which they then hold still. Their energies and forces, of which VASP can warn, aren't used. HSE06's exact exchange is on VASP's coarser grid (PRECFOCK = Fast), which by an estimate puts about 1% of such cases off by 0.02 to 0.05 eV, or over 10% of a small value.", "search": "Paths were searched with the potential PET-MAD (PET-MAD-S 1.6, learned from r²SCAN without spin), with D3(BJ) added. From 1 choice of reacting atoms it relaxed 114 poses with the bonds half made, tried to climb from 9 of them to saddles, and drove the bonds from 10 other starts, and found 17 paths, repeats included. 5 of the lowest paths were then tried in DFT. The record gives one that runs downhill from the gas if there is one, and otherwise the lowest, preferring those without side reactions. Each saddle has a negative curvature in DFT, and was followed down on both sides. A lower path, or another reaction altogether, may exist. Any barrier between the gas and the path's start wasn't searched for in DFT. Beside those counts, a second search from 25 new starts, with another learned potential, offered DFT two further paths. The path that is given came from it. The lowest product was sought from poses of the whole gas, and then by 206 relaxations in another learned potential, with the fragments set down at random sites or as in like cases' products. DFT relaxed 3 of the forms that those searches gave. The times that are listed leave out those searches' runs on the potentials.", "zero_point_terms": "They are harmonic, from the vibrations of 13 atoms at and around the reacting bonds, with all the others held. DFT's are from central differences of 0.03 Å, which soften the turning of an X–H, so that a free H₂'s or HF's reads up to about 200i cm⁻¹. "}, "known_errors": ["This sort of step hasn't been checked against measurements. Where 17 saddles from the same search were set against experiments, mostly for small molecules on silicon and metals, r²SCAN+rVV10's energy from the gas was off by 0.38 eV on average (70% of their mean size), and too low in 16. These checks, and any counts of repeated searches, are from calculations in our DFT code, another code. The quickest 26 of 28 steps that were searched afresh in both codes had the same sort of outcome, though in one a search found only a part of the path. Their r²SCAN+rVV10 barriers and other energies differed by a mean 0.018 eV (under 2%), and by at most 0.05 eV but for two reaction energies (0.13 and 0.28 eV), whose searches probably found different products. The other 2 weren't compared.", "In a random 44 steps with a whole barrier, a harder search from another seed moved that by a mean 0.04 eV (3%), and lowered no highest saddle by over 0.05 eV, but in two it found only a barrier 0.3 or 0.5 eV (5 or 48%) higher. Of eight with a partial or stray path, it lowered one by 1.05 eV (75% of those barriers' mean). Of 11 with no barrier, it gave a saddle in one. ", "Energies are electronic ones, extrapolated to no smearing, with no zero-point, thermal or entropy terms and no spin–orbit coupling. They hold for this slab and coverage, and the slab's size wasn't varied for this case.", "The usual search tries only some starts, at nearby pairs of sites, so for a dissociation it can miss a much easier route, such as an attack from another side or by a farther atom."], "doubts": ["Binding on this face changes with the number of layers. On the bare slab, split water is bound about 0.1 eV (7%) more weakly than with five or six."], "reacting_bonds": {"mechanism_searched": "One S–Cl bond parts. The halves were drawn towards open atoms of the surface, but are free to end anywhere, or to part further.", "site_and_mechanism": "with Cl drawn to Ge and S to O", "bonds_to_break": ["Cl147–S145"], "pairs_that_the_search_drew_together": ["Ge115–Cl147", "O139–S145"]}, "outcome": "One saddle was found on the path. The lowest product found with no other bond of the gas parted is another form of Cl (on 1 Ge) + SOCl (on 1 Ge and 1 O).", "values": [{"quantity": "barrier", "definition": "The energy of the saddle less that of the adsorbed complex. The path itself starts 0.04 eV above the latter, and no barrier between those two was calculated.", "eV": {"r²SCAN+rVV10": 0.11, "HSE06-D3(BJ)": 0.27, "rev-vdW-DF2": 0.01, "RPBE": 0.28}, "agreement": "The slab's 3 methods with dispersion span 0.26 eV, or 236% of r²SCAN+rVV10's value.", "zero_point_term_to_add_eV": {"r²SCAN+rVV10": -0.02}}, {"quantity": "saddle's energy from the gas", "definition": "The energy of the saddle less that of the reactants apart. It's negative where the saddle lies below the gas's level.", "eV": {"r²SCAN+rVV10": -0.99, "HSE06-D3(BJ)": -0.8, "rev-vdW-DF2": -0.87, "RPBE": 0.61}, "agreement": "The slab's 3 methods with dispersion agree on the sign, and span 0.19 eV, or 19% of r²SCAN+rVV10's value. RPBE, without dispersion, has the opposite sign to r²SCAN+rVV10.", "zero_point_term_to_add_eV": {"r²SCAN+rVV10": 0.02}}, {"quantity": "reverse barrier", "definition": "The energy of the saddle less that of the path's end.", "eV": {"r²SCAN+rVV10": 0.75, "HSE06-D3(BJ)": 0.93, "rev-vdW-DF2": 0.54, "RPBE": 0.61}, "agreement": "The slab's 3 methods with dispersion span 0.39 eV, or 52% of r²SCAN+rVV10's value.", "zero_point_term_to_add_eV": {"r²SCAN+rVV10": -0.03}}, {"quantity": "largest rise", "definition": "Each method's own largest rise from one state to a later one, between the reactants and the products, among the states that it calculated. In r²SCAN+rVV10 it's from the adsorbed complex to the saddle.", "eV": {"r²SCAN+rVV10": 0.11, "HSE06-D3(BJ)": 0.27, "rev-vdW-DF2": 0.01, "RPBE": 0.61}, "agreement": "The slab's 3 methods with dispersion span 0.26 eV, or 236% of r²SCAN+rVV10's value.", "zero_point_term_to_add_eV": {"r²SCAN+rVV10": -0.02}}, {"quantity": "adsorption energy", "definition": "The energy of the adsorbed complex less that of the reactants apart. It's negative where the gas binds, before it reacts. Only places near the reacting sites were searched.", "eV": {"r²SCAN+rVV10": -1.1, "HSE06-D3(BJ)": -1.08, "rev-vdW-DF2": -0.88, "RPBE": 0.33}, "agreement": "The slab's 3 methods with dispersion agree on the sign, and span 0.22 eV, or 20% of r²SCAN+rVV10's value. RPBE, without dispersion, has the opposite sign to r²SCAN+rVV10.", "zero_point_term_to_add_eV": {"r²SCAN+rVV10": 0.04}}, {"quantity": "reaction energy", "definition": "The energy of the path's end less that of the reactants apart. It's negative where the step releases energy. The product is the minimum in which this path ends, and may not be the lowest.", "eV": {"r²SCAN+rVV10": -1.74, "HSE06-D3(BJ)": -1.73, "rev-vdW-DF2": -1.41, "RPBE": -0.01}, "agreement": "The slab's 3 methods with dispersion agree on the sign, and span 0.33 eV, or 19% of r²SCAN+rVV10's value.", "zero_point_term_to_add_eV": {"r²SCAN+rVV10": 0.05}}, {"quantity": "reaction energy to the lowest product found", "definition": "The energy of the same bond's splitting, to the lowest product of a separate search over sites and conformers, which a learned potential proposed and DFT relaxed. No path to that product was calculated. This case's series take this value. In it S145 is bonded to O146, O139 and Cl148; Cl147 is bonded to Ge115.", "eV": {"r²SCAN+rVV10": -2.0, "HSE06-D3(BJ)": -1.99, "rev-vdW-DF2": -1.61, "RPBE": -0.22}, "agreement": "The slab's 3 methods with dispersion agree on the sign, and span 0.39 eV, or 19% of r²SCAN+rVV10's value. RPBE, without dispersion, has the same sign as r²SCAN+rVV10."}], "rate_constants": {"about": "log₁₀ of rates in s⁻¹ over one saddle at one site, by harmonic transition-state theory. Each takes its method's energies, and r²SCAN+rVV10's quantum vibrations of the atoms that the zero-point terms cover, with those under 50 cm⁻¹ raised to that. The spread is that of the methods with dispersion. It isn't the whole error, since tunnelling, other paths, anharmonic motion and the other atoms' entropy are left out. None is given where a barrier is too low for the theory, or from a molecule that the method binds by under 3kT. They haven't been checked against measurements, and aren't rates of growth or etching.", "tables": [{"of": "From the gas over the saddle. It's for a free site and an ideal gas at 1 Torr, and holds while adsorbed molecules mostly desorb again. None is given where they would mostly fill the site.", "rates": [{"celsius": 600, "log10_per_second": {"r²SCAN+rVV10": null, "HSE06-D3(BJ)": 4.2, "rev-vdW-DF2": null, "RPBE": -3.9}}]}, {"of": "From the adsorbed complex over the saddle. The molecule can desorb instead, so this doesn't rank gases by how readily they react. ", "rates": [{"celsius": 25, "log10_per_second": {"r²SCAN+rVV10": 10.6, "HSE06-D3(BJ)": 7.9, "rev-vdW-DF2": null, "RPBE": null}}, {"celsius": 250, "log10_per_second": {"r²SCAN+rVV10": 11.4, "HSE06-D3(BJ)": 9.8, "rev-vdW-DF2": null, "RPBE": null}}, {"celsius": 600, "log10_per_second": {"r²SCAN+rVV10": 11.8, "HSE06-D3(BJ)": 10.8, "rev-vdW-DF2": null, "RPBE": null}}]}, {"of": "Backwards from the path's end over the saddle. ", "rates": [{"celsius": 25, "log10_per_second": {"r²SCAN+rVV10": 0.6, "HSE06-D3(BJ)": -2.4, "rev-vdW-DF2": 4.2, "RPBE": 2.9}, "spread_in_decades": 6.6}, {"celsius": 250, "log10_per_second": {"r²SCAN+rVV10": 6.0, "HSE06-D3(BJ)": 4.2, "rev-vdW-DF2": 8.0, "RPBE": 7.3}, "spread_in_decades": 3.8}, {"celsius": 600, "log10_per_second": {"r²SCAN+rVV10": 8.8, "HSE06-D3(BJ)": 7.8, "rev-vdW-DF2": 10.1, "RPBE": 9.6}, "spread_in_decades": 2.3}]}]}, "states": {"about": "All of these are r²SCAN+rVV10's, unless a key names another method. An atom's number is its place in the cell, and a bonded neighbour is any atom within about 1.3 times the sum of the covalent radii, which at a saddle can be a mere contact. Energies count from the surface before the step, with any arriving gas far away. An imaginary wavenumber is from DFT's curvature along a direction that the optimiser's model gave, so its size is roughly a lower limit. Stiff vibrations are the harmonic ones above 1300 cm⁻¹, of the atoms around the reacting bonds alone. A slab's gap and edges are those of the whole thin slab at its k-points, surface states and underside included, so they aren't the material's own. Where a molecule has no bound empty level, its LUMO is a state of its box. The dipole is the whole cell's, and is positive where its positive end is on top. Bader's charges are from VASP's smooth valence density, in basins that critic2 found, and in tests lay up to 0.23 e from those of our DFT code (about 6% of Si's, and 10% of H's). ", "in_order": [{"state": "the surface before the step", "is": "a minimum", "bonded_neighbours_Å": {"Ge115": "O103 1.80, O132 1.87, O127 1.87, O138 1.87, O133 1.87", "O139": "Ge121 1.79, Ge126 1.79"}, "bader_charges_e": {"Ge115": 2.5, "O139": -1.21}, "gap_eV": {"r²SCAN+rVV10": 2.26, "HSE06-D3(BJ)": 3.49}, "band_edges_from_the_vacuum_eV": {"r²SCAN+rVV10": {"highest_filled": -8.28, "lowest_empty": -6.02}, "HSE06-D3(BJ)": {"highest_filled": -9.17, "lowest_empty": -5.68}}, "dipole_e_Å": -0.01}, {"state": "the arriving gas", "is": "a molecule of SOCl₂", "lengths_Å": {"Cl147–S145": 2.09}, "bonded_neighbours_Å": {"S145": "O146 1.43, Cl148 2.09, Cl147 2.09", "Cl147": "S145 2.09"}, "bader_charges_e": {"S145": 1.7, "Cl147": -0.27}, "homo_lumo_gap_eV": {"r²SCAN+rVV10": 4.42, "HSE06-D3(BJ)": 5.37}}, {"state": "the adsorbed complex", "is": "a minimum off the path, the lowest that was found with the gas whole, which may lie at another site", "energy_eV": -1.1, "lengths_Å": {"Cl147–S145": 2.11, "O146–Ge116": 2.14, "Cl147–Ge117": 3.0}, "bonded_neighbours_Å": {"Ge116": "O104 1.86, O133 1.87, O134 1.87, O127 1.87, O128 1.89, O146 2.14", "Ge117": "O105 1.80, O134 1.86, O128 1.86, O135 1.86, O129 1.87", "S145": "O146 1.48, Cl148 2.03, Cl147 2.11", "O146": "S145 1.48, Ge116 2.14", "Cl147": "S145 2.11"}, "bader_charges_e": {"Ge116": 2.54, "Ge117": 2.5, "S145": 1.7, "O146": -1.22, "Cl147": -0.24, "sum over the atoms from the gas": 0.06}, "gap_eV": {"r²SCAN+rVV10": 2.31, "HSE06-D3(BJ)": 3.55}, "dipole_e_Å": 0.57, "other_bonds_since_the_reactants": "Ge116–O146 formed"}, {"state": "the path's start", "is": "a minimum", "energy_eV": -1.06, "lengths_Å": {"Cl147–S145": 2.2, "Ge115–Cl147": 2.71, "O139–S145": 2.76}, "other_bonds_since_the_reactants": "Ge120–Cl148 formed"}, {"state": "the saddle", "is": "a saddle", "energy_eV": -0.99, "lengths_Å": {"Cl147–S145": 2.57, "Ge115–Cl147": 2.37, "O139–S145": 2.63}, "stiff_vibrations_per_cm": [1324], "bonded_neighbours_Å": {"Ge115": "O132 1.88, O127 1.88, O133 1.89, O138 1.90, O103 1.94, Cl147 2.37", "O139": "Ge126 1.81, Ge121 1.82", "S145": "O146 1.42, Cl148 2.14", "Cl147": "Ge115 2.37"}, "bader_charges_e": {"Ge115": 2.46, "O139": -1.22, "S145": 1.83, "Cl147": -0.42, "sum over the atoms from the gas": 0.03}, "gap_eV": {"r²SCAN+rVV10": 2.32, "HSE06-D3(BJ)": 3.53}, "dipole_e_Å": 0.22}, {"state": "the path's end", "is": "a minimum", "energy_eV": -1.74, "lengths_Å": {"Cl147–S145": 3.71, "Ge115–Cl147": 2.18, "O139–S145": 3.15}, "stiff_vibrations_per_cm": [1303], "bonded_neighbours_Å": {"Ge115": "O132 1.89, O127 1.90, O133 1.90, O138 1.92, O103 2.07, Cl147 2.18", "O139": "Ge126 1.79, Ge121 1.81", "S145": "O146 1.42, O144 1.59, Cl148 2.34", "Cl147": "Ge115 2.18"}, "bader_charges_e": {"Ge115": 2.43, "O139": -1.22, "S145": 2.18, "Cl147": -0.55, "sum over the atoms from the gas": 0.14}, "gap_eV": {"r²SCAN+rVV10": 2.07, "HSE06-D3(BJ)": 3.14}, "dipole_e_Å": 0.14, "other_bonds_since_the_reactants": "Ge120–Cl148 and O144–S145 formed"}]}, "structures": {"about": "Positions in Å of the reacting groups and the atoms that hold them, with the vacuum along +z. The minima and saddles are r²SCAN+rVV10's. The slab is periodic in its plane, so two bonded atoms may be printed a cell apart.", "the path's start": "O103 8.80 2.52 14.70; Ge115 8.80 2.53 16.54; Ge120 6.46 0.84 16.54; Ge121 11.78 0.85 16.85; Ge126 9.46 -0.85 16.79; O127 9.30 4.32 16.74; O132 6.95 2.63 16.71; O133 10.66 2.43 16.71; O138 8.32 0.73 16.75; O139 10.60 0.01 17.92; O144 8.30 -1.66 17.92; S145 8.47 0.51 19.61; O146 8.64 0.28 21.00; Cl147 8.89 2.64 19.25; Cl148 6.32 0.78 19.25", "the saddle": "O103 8.80 2.52 14.75; Ge115 8.80 2.53 16.69; Ge120 6.45 0.84 16.49; Ge121 11.79 0.87 16.85; Ge126 9.48 -0.84 16.73; O127 9.31 4.34 16.71; O132 6.92 2.61 16.70; O133 10.68 2.43 16.69; O138 8.29 0.70 16.71; O139 10.58 0.00 17.90; O144 8.31 -1.65 17.94; S145 8.41 0.10 19.38; O146 8.72 -0.35 20.69; Cl147 8.86 2.61 19.06; Cl148 6.31 0.53 19.34", "the path's end": "O103 8.81 2.52 14.76; Ge115 8.82 2.52 16.83; Ge120 6.47 0.82 16.58; Ge121 11.82 0.89 16.87; Ge126 9.54 -0.76 16.66; O127 9.32 4.35 16.68; O132 6.94 2.60 16.70; O133 10.71 2.43 16.65; O138 8.33 0.67 16.67; O139 10.61 0.00 17.88; O144 8.27 -1.61 18.05; S145 8.10 -1.00 19.51; O146 7.48 -1.97 20.35; Cl147 8.95 2.57 19.01; Cl148 6.36 0.51 19.07"}, "run_times": ["search for the step's paths with the learned potential PET-MAD and D3(BJ) (148 atoms): 3,729 s on 16 vCPUs (AMD EPYC).", "starts for a second search with the learned potential PET-MAD and D3(BJ) (148 atoms): 430 s on 8 vCPUs (AMD EPYC).", "searches for saddles and their ends with a learned potential, and not DFT (148 atoms): 28 s on one shared H100.", "single points on a second search's paths with the learned potential PET-MAD and D3(BJ) (148 atoms): 162 s on 4 vCPUs (AMD EPYC).", "r²SCAN+rVV10 relaxation in VASP, with the learned potential PET-MAD choosing the steps, 7 runs (144 to 148 atoms): 716 to 1,089 s each on 32 vCPUs (AMD EPYC, Intel Xeon).", "r²SCAN+rVV10 single point in VASP, after a rough start in RPBE, 10 runs (144 to 148 atoms): 447 to 1,972 s each on 32 vCPUs (AMD EPYC, Intel Xeon).", "r²SCAN+rVV10 relaxation of a molecule in VASP, with the learned potential PET-MAD choosing the steps (4 atoms): 264 s on 8 vCPUs (Intel Xeon).", "r²SCAN+rVV10 single point of a molecule in VASP, after a rough start in RPBE (4 atoms): 111 s on 8 vCPUs (AMD EPYC).", "r²SCAN+rVV10 search for saddles and their ends in VASP, with the learned potential PET-MAD choosing the steps (148 atoms): 7,831 s on 32 vCPUs (Intel Xeon).", "rev-vdW-DF2 single point in VASP, after a rough start in RPBE, 5 runs (144 to 148 atoms): 545 to 2,225 s each on 16 vCPUs (AMD EPYC, Intel Xeon).", "RPBE single point in VASP, after a rough start in RPBE, 5 runs (144 to 148 atoms): 345 to 994 s each on 16 vCPUs (AMD EPYC, Intel Xeon).", "HSE06-D3(BJ) single point in VASP, after a rough start in RPBE, 5 runs (144 to 148 atoms): 1,445 to 1,955 s each on 32 vCPUs (AMD EPYC).", "rev-vdW-DF2 single point of a molecule in VASP, after a rough start in RPBE (4 atoms): 52 s on 8 vCPUs (AMD EPYC).", "RPBE single point of a molecule in VASP, after a rough start in RPBE (4 atoms): 28 s on 8 vCPUs (AMD EPYC).", "HSE06-D3(BJ) single point of a molecule in VASP, after a rough start in RPBE (4 atoms): 40 s on 8 vCPUs (AMD EPYC).", "r²SCAN+rVV10 force constants by finite differences in VASP, 4 runs (144 to 148 atoms): 13,425 to 26,557 s each on 32 vCPUs (AMD EPYC, Intel Xeon).", "r²SCAN+rVV10 force constants by finite differences in VASP (4 atoms): 886 s on 8 vCPUs (AMD EPYC)."]}